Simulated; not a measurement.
{"formula": "In2Se3", "space_group": "C2/m", "property": "Bader charges", "method": {"name": "r²SCAN+rVV10, with Bader's analysis of the density", "program": "our DFT code", "known_error": "In our tests on over 100 crystals, our DFT code's and VASP's mean charges of an element differed by 0.01 e in the median, and by about 0.3 e at most, in perchlorates, where our DFT code's match a calculation with all the electrons."}, "notes": ["Sites are numbered by element in the order of the structure's list, and are given only where an element's atoms differ by 0.05 e or more.", "A Bader charge is not an oxidation state: in a salt it's usually smaller, and in an alloy it also counts how the atoms share the space.", "Our own script averages the atoms' charges, and gives any maximum of the density on a bond between two like atoms of a non-metal or metalloid to those atoms."], "caution": "The crystal's structure or ground state is in some doubt; see the notes after the results.", "structure": {"cell": {"a": 13.547, "b": 3.975, "c": 10.631, "beta": 93.9}, "sites": [["In", "4i", 0.0727, 0, 0.311], ["In", "4i", 0.3386, 0, 0.1126], ["Se", "4i", 0.1208, 0, 0.7263], ["Se", "4i", 0.1413, 0, 0.0725], ["Se", "4i", 0.355, 0, 0.571]], "relaxed_in": "r²SCAN+rVV10", "starting_structure": "a calculated one from the Alexandria database"}, "values": {"mean_charges_e": {"In": 1.13, "Se": -0.75}, "charges_of_unlike_sites_e": {"In1": 1.09, "In2": 1.17, "Se1": -0.69, "Se2": -0.86, "Se3": -0.7}, "mean_basin_volumes_Å3": {"In": 20.6, "Se": 33.8}}, "ground_state": {"method": "r²SCAN+rVV10", "program": "our DFT code", "energy_above_hull_meV_per_atom": 85, "magnetic_order": "none"}, "notes_on_the_results": {"notes": ["The remaining notes are on the crystal's structure and ground state.", "The crystal lies 85 meV per atom above another structure of this formula, one built by analogy with a form of In₂S₃, in space group I4_1/amd.", "Another structure of this formula, a measured one (COD 2106380) in space group P6_1, lies 81 meV per atom below the crystal.", "In r²SCAN+rVV10, a gap as narrow as this crystal's is often half the real one, or less."]}, "run_times": {"this_property": ["Our DFT code, r²SCAN+rVV10 single point with Bader charges (10 atoms, 144 k-points): 10 s on 16 vCPUs (Intel Xeon)."]}}